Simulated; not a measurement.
{"formula": "NbI4", "space_group": "Cmc2_1", "property": "orbital make-up of the electronic states", "method": {"name": "r²SCAN+rVV10, with Löwdin's projections of the states", "program": "our DFT code", "known_error": "In our tests on 61 crystals, our DFT code and VASP agreed within 0.05 eV on a centre and 1 point on a share nine times in ten, but another choice of orbitals often changes a share by 10 to 60% of itself, and typically moves a centre by 0.1 eV, or by 0.3 for an early metal's d and 0.7 for a metal's p."}, "notes": ["Our DFT code projects the states on free atoms' orbitals, made orthogonal by Löwdin's method, and our own script averages over energy, so counts and shares are approximate.", "A shell's centre is the mean energy of the middle 80% of its filled states, over all its element's atoms, and its marks are the means around their 10% and 90% points. Its count includes its share of the bonds, so a formally empty shell has one too.", "Energies are from the valence-band top, and states are counted down to −17 eV. A shell may have gaps between its marks, so its centre is a mean and needn't be a level. Weight in a distant band can pull a mark far out, and the centre too.", "The shares of the highest filled and the lowest empty state are means over any states that are degenerate with them. Those within 0.3 eV can differ, since a flatter band nearby can outweigh that state.", "The rest of the states lies in shells that aren't named, such as most elements' outer s, or in no orbital, as between the atoms. Most metals' empty p shells aren't projected on, so their neighbours' counts and shares take in part of that weight.", "These states are calculated without spin–orbit coupling, which would split I 5p, and could mix or swap the make-up of the band edges.", "The remaining notes are on the crystal's structure and ground state.", "The ground state's band edges weren't searched for again with spin–orbit coupling, so its gap with that may be too wide. The ground state's two gaps alone don't show whether spin–orbit coupling has inverted the bands.", "With spin–orbit coupling a gap in r²SCAN+rVV10 is usually too narrow, unless the bands are inverted, so it needn't be nearer the real one than the gap without."], "caution": "The crystal's structure or ground state is in some doubt; see the notes after the results.", "structure": {"cell": {"a": 7.734, "b": 13.283, "c": 14.058}, "sites": [["Nb", "8b", 0.2122, 0.1252, 0], ["I", "4a", 0, 0.0128, 0.4122], ["I", "4a", 0, 0.2629, 0.0883], ["I", "4a", 0, 0.2562, 0.5763], ["I", "4a", 0, 0.4931, 0.4232], ["I", "8b", 0.2438, 0.2389, 0.8407], ["I", "8b", 0.2457, 0.0113, 0.1591]], "relaxed_in": "r²SCAN+rVV10", "starting_structure": "a calculated one from the Materials Project"}, "values": {"filled_shells": {"Nb 4d": {"electrons_per_atom": 4.0, "centre_eV": -2.63, "lower_mark_eV": null, "upper_mark_eV": -0.4}, "I 5p": {"electrons_per_atom": 5.1, "centre_eV": -2.41, "lower_mark_eV": -4.2, "upper_mark_eV": -0.7}}, "shares_within_0.3_eV_of_the_valence_band_top_percent": {"I 5p": 66, "Nb 4d": 32, "the rest": 2}, "shares_within_0.3_eV_of_the_conduction_band_bottom_percent": {"Nb 4d": 68, "I 5p": 30, "the rest": 3}, "shares_of_the_highest_filled_state_percent": {"I 5p": 98, "Nb 4d": 1, "the rest": 1}, "shares_of_the_lowest_empty_state_percent": {"Nb 4d": 69, "I 5p": 28, "the rest": 3}}, "ground_state": {"method": "r²SCAN+rVV10", "program": "our DFT code", "energy_above_hull_meV_per_atom": 0, "magnetic_order": "none"}, "notes_on_the_results": {"notes": ["Part of Nb 4d lies far down, among the s bands, which pull its lower mark down to −6.8 eV, so that isn't given as a value.", "The remaining notes are on the crystal's structure and ground state.", "At its size, the gap in r²SCAN+rVV10 is typically 20 to 40% too narrow, by our tests, and can be under half the real one."]}, "run_times": {"this_property": ["Our DFT code, r²SCAN+rVV10 single point with density of states (20 atoms, 75 k-points, 324-point k-mesh for the density of states): 3.4 min on 16 vCPUs (AMD EPYC)."]}}